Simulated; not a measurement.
{"formula": "ScRhAl", "space_group": "Pnma", "property": "Bader charges", "method": {"name": "r²SCAN, with Bader's analysis of the density", "program": "our DFT code", "known_error": "In our tests on over 100 crystals, our DFT code's and VASP's mean charges of an element differed by 0.01 e in the median, and by about 0.3 e at most, in perchlorates, where our DFT code's match a calculation with all the electrons."}, "notes": ["A Bader charge is not an oxidation state: in a salt it's usually smaller, and in an alloy it also counts how the atoms share the space.", "Our own script averages the atoms' charges, and gives any maximum of the density on a bond between two like atoms of a non-metal or metalloid to those atoms.", "Electrons between the atoms, as in an electride, count as an atom's unless the density has a maximum there."], "structure": {"cell": {"a": 6.387, "b": 4.181, "c": 7.607}, "sites": [["Sc", "4c", 0.0318, 0.25, 0.1782], ["Rh", "4c", 0.2563, 0.25, 0.8798], ["Al", "4c", 0.1428, 0.25, 0.5592]], "relaxed_in": "r²SCAN", "starting_structure": "a calculated one from the Alexandria database"}, "values": {"mean_charges_e": {"Sc": 1.57, "Rh": -2.98, "Al": 1.41}, "mean_basin_volumes_Å3": {"Sc": 11.1, "Rh": 30.4, "Al": 9.3}}, "ground_state": {"method": "r²SCAN", "program": "our DFT code", "energy_above_hull_meV_per_atom": 33, "magnetic_order": "none"}, "run_times": {"this_property": ["Our DFT code, r²SCAN single point with Bader charges (12 atoms, 432 k-points): 38 s on 4 vCPUs (AMD EPYC)."]}}